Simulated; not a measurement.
{"formula": "Cs2KTlF6", "space_group": "C2/m", "property": "refractive index and optical absorption", "method": {"name": "r²SCAN by independent particles, moved to HSE06's gap, without excitons, local fields, phonons or spin–orbit coupling", "program": "dft", "known_error": "In our tests on 54 crystals with direct gaps over 1.2 eV, it missed the refractive index measured below the gap by 3% on average, while Abbe numbers were about a quarter too high, and absorption near the edge was often only half the measured."}, "notes": ["If p, d or f levels of Tl form a band edge, spin–orbit coupling mixes them, which can brighten a weak or forbidden transition, though not one that parity forbids.", "The onsets rest on HSE06's gap, which is too narrow in such halides, and leave out excitons, which lower a real edge and so take back part of that error. In our tests on five, that gap lay from 1.5 eV under the measured edge of absorption to 0.3 above it.", "The remaining notes are on the crystal's structure and ground state.", "The gap of a halide in r²SCAN is typically 25 to 35% too narrow, by our tests."], "structure": {"cell": {"a": 11.5, "b": 6.618, "c": 6.678, "beta": 125.38}, "sites": [["Cs", "4i", 0.2495, 0, 0.7488], ["K", "2a", 0, 0, 0], ["Tl", "2d", 0, 0.5, 0.5], ["F", "4i", 0.2701, 0, 0.2345], ["F", "8j", 0.0184, 0.2687, 0.2895]], "relaxed_in": "r²SCAN", "starting_structure": "a calculated one from the Alexandria database"}, "values": {"refractive_index_at_long_wavelengths": 1.52, "electronic_permittivity": 2.3, "refractive_index_at_589_nm": 1.53, "birefringence_at_long_wavelengths": 0.001, "birefringence_at_589_nm": 0.001, "abbe_number": 62, "onset_of_direct_absorption_at_1_per_μm_eV": 6.38, "onset_above_band_gap_eV": 0.53, "onset_of_direct_absorption_at_10_per_μm_eV": 6.8, "direct_absorption_at_589_nm_per_μm": 0, "efficiency_of_an_ideal_solar_cell_0.5_μm_thick_by_direct_absorption_percent": 0.0}, "ground_state": {"method": "r²SCAN", "program": "dft", "energy_above_hull_meV_per_atom": 0, "magnetic_order": "none"}, "notes_on_the_results": {"notes": ["Every transition is moved up by 1.27 eV, which makes the least direct gap 6.05 eV, as in HSE06. The band gap in HSE06 is 5.85 eV, and without phonons nothing is absorbed between the two.", "The transition across r²SCAN's least direct gap, at Γ, is forbidden or nearly so: its Kane energy 2|p|²/m is under 0.01 eV. The first transition at that point whose mean Kane energy is 1 eV or more lies 0.50 eV higher.", "Direct absorption that is under 1 per μm, but can still matter in a thick piece, begins at the least direct gap of 6.05 eV.", "The polarisations' onsets lie close together: their spread, from where one reaches 1 per μm to where all do, is 0.01 eV.", "Up to 13 eV, the mean ε₂, smoothed by 0.1 eV, has peaks of 2.2 at 7.2 eV, 3.2 at 8.4 eV, 2.0 at 11.4 eV and 1.4 at 12.7 eV."]}, "run_times": {"this_property": ["HSE06 single point with band energies (10 atoms, 3×3×3 k-mesh, bands at 6 k-points): 10 s on 16 vCPUs (Intel Xeon).", "r²SCAN single point with independent-particle optics (10 atoms, 72 k-points, 36-point k-mesh for the optics, 81 bands, k·p interpolation between the k-points): 47 s on 4 vCPUs (Intel Xeon).", "r²SCAN single point with independent-particle optics (10 atoms, 72 k-points, 1 k-point for the optics, 24 empty bands): 20 s on 4 vCPUs (Intel Xeon).", "Together these used 7.1 vCPU-minutes."]}}